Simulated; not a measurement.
{"formula": "C28H30MnN6O8S2", "space_group": "P-1", "property": "electric field gradients and quadrupole couplings", "method": {"name": "r²SCAN+rVV10", "program": "dft", "known_error": "In our tests on 74 crystals, none a known magnet or with a U, 83 quadrupole couplings lay typically 10% from the measured ones, but small ones can be far off, and in four salts with nearly degenerate d orbitals Fe's Mössbauer splittings were mostly 1.6 to 3 times too large."}, "notes": ["The gradients are for atoms at rest. Vzz is the tensor's principal value of largest size. A coupling is the size of eQVzz/h, for the isotope's tabulated quadrupole moment Q (Stone, IAEA, INDC(NDS)-0833, 2021). A site's number counts its element's sites in the structure's order.", "The gradients are those of the magnetic state, whose order, uneven filling of the orbitals or slight distortion can give a site a gradient or an asymmetry that the structure's symmetry forbids. Where it makes a site's atoms differ, the largest is given. An NQR line leaves out the hyperfine field of that order, which would split it.", "Our tests had no ²H, and no ¹⁴N in a molecule. Where water or a CH₃, NH₃ or NH₄ group turns, a measured coupling is an average, and can be far smaller.", "The remaining notes are on the crystal's structure and ground state.", "Without a U, the gap in r²SCAN+rVV10 of a compound with moments on an open d shell can be several times too narrow.", "r²SCAN+rVV10 can choose the wrong magnetic order, or give one to a crystal that really has none."], "caution": "Some of these results are doubtful; see the notes after them.", "structure": {"cell": {"a": 6.948, "b": 7.762, "c": 14.695, "alpha": 102.64, "beta": 100.03, "gamma": 92.6}, "sites": [["N", "2i", 0.0603, 0.0985, 0.8726], ["N", "2i", 0.0772, 0.6516, 0.4151], ["N", "2i", 0.1165, 0.2524, 0.0932], ["H", "2i", 0.0407, 0.358, 0.9394], ["H", "2i", 0.0689, 0.4785, 0.7983], ["H", "2i", 0.0803, 0.8475, 0.7933], ["H", "2i", 0.1122, 0.9454, 0.6471], ["H", "2i", 0.1394, 0.1755, 0.5672], ["H", "2i", 0.218, 0.3944, 0.6367], ["H", "2i", 0.2912, 0.6451, 0.9438], ["H", "2i", 0.2793, 0.9324, 0.2875], ["H", "2i", 0.3416, 0.8861, 0.0895], ["H", "2i", 0.3454, 0.1848, 0.4389], ["H", "2i", 0.3727, 0.8204, 0.8955], ["H", "2i", 0.4305, 0.7136, 0.1918], ["H", "2i", 0.4643, 0.0844, 0.2724], ["H", "2i", 0.4701, 0.0812, 0.6643], ["H", "2i", 0.5271, 0.7635, 0.9913], ["Mn", "1a", 0, 0, 0], ["C", "2i", 0.0573, 0.2714, 0.8729], ["C", "2i", 0.0733, 0.3376, 0.7942], ["C", "2i", 0.0816, 0.9866, 0.7923], ["C", "2i", 0.0939, 0.2202, 0.7107], ["C", "2i", 0.0987, 0.0419, 0.7104], ["C", "2i", 0.1061, 0.2833, 0.6219], ["C", "2i", 0.1041, 0.4729, 0.408], ["C", "2i", 0.2439, 0.7607, 0.4645], ["C", "2i", 0.2411, 0.3382, 0.1528], ["C", "2i", 0.3102, 0.4661, 0.4545], ["C", "2i", 0.3747, 0.7747, 0.9606], ["C", "2i", 0.3948, 0.6401, 0.4888], ["C", "2i", 0.4118, 0.3197, 0.4646], ["C", "2i", 0.4295, 0.9477, 0.2757], ["O", "2i", 0.0225, 0.6473, 0.6273], ["O", "2i", 0.255, 0.9214, 0.4829], ["O", "2i", 0.2914, 0.9024, 0.0249], ["O", "2i", 0.4528, 0.8369, 0.1879], ["S", "2i", 0.4114, 0.4549, 0.2364]], "relaxed_in": "r²SCAN+rVV10", "starting_structure": "a measured one from the Crystallography Open Database"}, "values": {"sites": {"N1": {"Vzz_1e21_V_per_m2": -7.7, "asymmetry": 0.24, "isotope": "14N", "quadrupole_coupling_size_MHz": 3.81, "highest_NQR_line_MHz": 3.08}, "N2": {"Vzz_1e21_V_per_m2": -6.81, "asymmetry": 0.2, "isotope": "14N", "quadrupole_coupling_size_MHz": 3.37, "highest_NQR_line_MHz": 2.69}, "N3": {"Vzz_1e21_V_per_m2": -3.38, "asymmetry": 0.14, "isotope": "14N", "quadrupole_coupling_size_MHz": 1.67, "highest_NQR_line_MHz": 1.31}, "H1": {"Vzz_1e21_V_per_m2": 2.8, "asymmetry": 0.07, "isotope": "2H", "quadrupole_coupling_size_MHz": 0.193, "highest_NQR_line_MHz": 0.148}, "H2": {"Vzz_1e21_V_per_m2": 2.84, "asymmetry": 0.06, "isotope": "2H", "quadrupole_coupling_size_MHz": 0.196, "highest_NQR_line_MHz": 0.15}, "H3": {"Vzz_1e21_V_per_m2": 2.82, "asymmetry": 0.06, "isotope": "2H", "quadrupole_coupling_size_MHz": 0.195, "highest_NQR_line_MHz": 0.149}, "H4": {"Vzz_1e21_V_per_m2": 2.88, "asymmetry": 0.05, "isotope": "2H", "quadrupole_coupling_size_MHz": 0.199, "highest_NQR_line_MHz": 0.152}, "H5": {"Vzz_1e21_V_per_m2": 2.61, "asymmetry": 0.06, "isotope": "2H", "quadrupole_coupling_size_MHz": 0.18, "highest_NQR_line_MHz": 0.138}, "H6": {"Vzz_1e21_V_per_m2": 2.65, "asymmetry": 0.06, "isotope": "2H", "quadrupole_coupling_size_MHz": 0.183, "highest_NQR_line_MHz": 0.14}, "H7": {"Vzz_1e21_V_per_m2": 2.73, "asymmetry": 0.08, "isotope": "2H", "quadrupole_coupling_size_MHz": 0.189, "highest_NQR_line_MHz": 0.145}, "H8": {"Vzz_1e21_V_per_m2": 2.72, "asymmetry": 0.08, "isotope": "2H", "quadrupole_coupling_size_MHz": 0.188, "highest_NQR_line_MHz": 0.145}, "H9": {"Vzz_1e21_V_per_m2": 2.94, "asymmetry": 0.2, "isotope": "2H", "quadrupole_coupling_size_MHz": 0.203, "highest_NQR_line_MHz": 0.162}, "H10": {"Vzz_1e21_V_per_m2": 2.78, "asymmetry": 0.03, "isotope": "2H", "quadrupole_coupling_size_MHz": 0.192, "highest_NQR_line_MHz": 0.145}, "H11": {"Vzz_1e21_V_per_m2": 2.79, "asymmetry": 0.08, "isotope": "2H", "quadrupole_coupling_size_MHz": 0.193, "highest_NQR_line_MHz": 0.149}, "H12": {"Vzz_1e21_V_per_m2": 3.6, "asymmetry": 0.15, "isotope": "2H", "quadrupole_coupling_size_MHz": 0.249, "highest_NQR_line_MHz": 0.196}, "H13": {"Vzz_1e21_V_per_m2": 2.7, "asymmetry": 0.09, "isotope": "2H", "quadrupole_coupling_size_MHz": 0.187, "highest_NQR_line_MHz": 0.144}, "H14": {"Vzz_1e21_V_per_m2": 2.7, "asymmetry": 0.08, "isotope": "2H", "quadrupole_coupling_size_MHz": 0.187, "highest_NQR_line_MHz": 0.144}, "H15": {"Vzz_1e21_V_per_m2": 2.73, "asymmetry": 0.09, "isotope": "2H", "quadrupole_coupling_size_MHz": 0.189, "highest_NQR_line_MHz": 0.146}, "Mn": {"Vzz_1e21_V_per_m2": -1.73, "asymmetry": 0.99, "isotope": "55Mn", "quadrupole_coupling_size_MHz": 13.8, "highest_NQR_line_MHz": 3.67}, "C1": {"Vzz_1e21_V_per_m2": 3.02, "asymmetry": 0.76}, "C2": {"Vzz_1e21_V_per_m2": 2.93, "asymmetry": 0.06}, "C3": {"Vzz_1e21_V_per_m2": 3.21, "asymmetry": 0.75}, "C4": {"Vzz_1e21_V_per_m2": 3.3, "asymmetry": 0.46}, "C5": {"Vzz_1e21_V_per_m2": 3.07, "asymmetry": 0.05}, "C6": {"Vzz_1e21_V_per_m2": 3.5, "asymmetry": 0.41}, "C7": {"Vzz_1e21_V_per_m2": 3.45, "asymmetry": 0.66}, "C8": {"Vzz_1e21_V_per_m2": 3.36, "asymmetry": 0.67}, "C9": {"Vzz_1e21_V_per_m2": -3.33, "asymmetry": 0.04}, "C10": {"Vzz_1e21_V_per_m2": 2.59, "asymmetry": 0.46}, "C11": {"Vzz_1e21_V_per_m2": 4.26, "asymmetry": 0.06}, "C12": {"Vzz_1e21_V_per_m2": 2.53, "asymmetry": 0.46}, "C13": {"Vzz_1e21_V_per_m2": 3.5, "asymmetry": 0.21}, "C14": {"Vzz_1e21_V_per_m2": 4.11, "asymmetry": 0.06}, "O1": {"Vzz_1e21_V_per_m2": -15.7, "asymmetry": 0.08, "isotope": "17O", "quadrupole_coupling_size_MHz": 9.69, "highest_NQR_line_MHz": 2.9}, "O2": {"Vzz_1e21_V_per_m2": -16.0, "asymmetry": 0.07, "isotope": "17O", "quadrupole_coupling_size_MHz": 9.92, "highest_NQR_line_MHz": 2.97}, "O3": {"Vzz_1e21_V_per_m2": -16.4, "asymmetry": 0.85, "isotope": "17O", "quadrupole_coupling_size_MHz": 10.2, "highest_NQR_line_MHz": 2.75}, "O4": {"Vzz_1e21_V_per_m2": -17.0, "asymmetry": 0.86, "isotope": "17O", "quadrupole_coupling_size_MHz": 10.5, "highest_NQR_line_MHz": 2.85}, "S": {"Vzz_1e21_V_per_m2": 20.9, "asymmetry": 0.07, "isotope": "33S", "quadrupole_coupling_size_MHz": 35.1, "highest_NQR_line_MHz": 17.6}}}, "ground_state": {"method": "r²SCAN+rVV10", "program": "dft", "energy_above_hull_meV_per_atom": 219, "magnetic_order": "ferromagnetic", "kind_of_order_is_decided_in_this_method": false}, "notes_on_the_results": {"notes": ["By Löwdin's projections, Mn's d orbitals hold 5.20 electrons, and dxy + dx²−y² − (dxz + dyz)/2 − dz² is 0.00, with z along the axis of Vzz. These counts move charge from anions to cations, so they compare only between sites with like neighbours, and to about 0.03 electron. A positive imbalance makes Vzz more positive, but uneven p orbitals, which aren't counted, often outweigh it.", "Where the asymmetry is near 1, Vzz's sign and axis say little.", "The remaining notes are on the crystal's structure and ground state.", "The magnetic order is undecided, since the lowest states are too close to rank with confidence."]}, "run_times": {"this_property": ["r²SCAN+rVV10 single point with electric field gradients (75 atoms, 60 k-points, spin-polarised): 2.9 min on 16 vCPUs (AMD EPYC).", "r²SCAN+rVV10 single point (75 atoms, 60 k-points, spin-polarised): 3.6 min on 16 vCPUs (AMD EPYC).", "Together these used 1.7 vCPU-hours."]}}